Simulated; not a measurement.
{"formula": "Ti6Sn2S", "space_group": "P-62m", "property": "Mössbauer parameters", "of": {"nucleus": "119Sn"}, "method": {"name": "r²SCAN", "program": "dft", "known_error": "In our tests its isomer shifts missed 27 measured ones by 0.12 mm/s on average, and its splittings were typically a quarter off, and too large for tin(II)."}, "notes": ["The parameters are for atoms at rest. Velocities are for the γ ray of 23.87 keV. The splitting has the sign of eQVzz, for the excited level's tabulated quadrupole moment Q of −132 mb (Stone, IAEA, INDC(NDS)-0833, 2021).", "The isomer shift is against CaSnO₃ or SnO₂, from the density at the nucleus by a straight line that is fitted to the measured shifts of 27 sites. How well it ranks similar crystals hasn't been tested.", "Spin–orbit coupling is left out, which can move the gradients at and beside Sn. In our tests it moved some heavy elements' by next to nothing, and Bi's in Bi₂Se₃ by over half."], "structure": {"cell": {"a": 7.236, "c": 3.411}, "sites": [["Ti", "3f", 0.2402, 0, 0], ["Ti", "3g", 0.6366, 0, 0.5], ["Sn", "2c", "1/3", "2/3", 0], ["S", "1b", 0, 0, 0.5]], "relaxed_in": "r²SCAN", "starting_structure": "a guess, made by putting other elements into another crystal's structure, and relaxing or resizing it with learned potentials"}, "values": {"sites": {"Sn": {"isomer_shift_mm_per_s": 1.73, "quadrupole_splitting_mm_per_s": -1.37, "Vzz_1e21_V_per_m2": 16.5, "asymmetry": 0, "Vzz_axis": "along c"}}}, "ground_state": {"method": "r²SCAN", "program": "dft", "energy_above_hull_meV_per_atom": 3, "magnetic_order": "none"}, "notes_on_the_results": {"notes": ["By Löwdin's projections, Sn's valence shell holds 1.39 s and 3.30 p electrons, of which the p orbital along the axis of Vzz holds 0.96 electrons, and the two across it 1.17 each on average. These counts move charge from anions to cations, so they compare only between sites with like neighbours, and to about 0.03 electron. In our tests such counts followed large changes of a gradient, but not always those of about 10%. In a few test crystals an s electron was worth about +3.6 mm/s of shift, and a p electron −0.4."]}, "run_times": {"this_property": ["r²SCAN single point with electric field gradients (9 atoms, 3,456 k-points): 23 s on 16 vCPUs (AMD EPYC).", "r²SCAN single point with electric field gradients (9 atoms, 1,539 k-points): 38 s on 4 vCPUs (AMD EPYC).", "r²SCAN single point (9 atoms, 735 k-points): 27 s on 4 vCPUs (AMD EPYC).", "Together these used 10 vCPU-minutes."]}}